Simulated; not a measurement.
{"formula": "Bi2S6O21", "space_group": "P-1", "property": "vacancy", "of": {"defect": "Bi vacancy", "charge": 0}, "method": {"name": "r²SCAN supercell, relaxed in a fixed cell", "program": "dft", "known_error": "In 25 pure metals the vacancy's energy was 0.3 eV from the measured one on average and up to 1.1 eV off, and five vacancies other than O's in compounds with a gap were 0.2 to 1.1 eV too low; no alloy or metallic compound was checked, and of magnetic compounds only two oxides, whose O vacancies were 0.3 and 0.9 eV too high."}, "notes": ["Those differ slightly, which adds to the error of any difference between the runs, and can by itself fail a check.", "Only the neutral defect was calculated, though in a crystal with a gap a charged one may cost less.", "An element's sites are numbered in the order in which the structure lists them.", "The values leave out spin–orbit coupling.", "The remaining notes are on the crystal's structure and ground state.", "With spin–orbit coupling a gap in r²SCAN is usually too narrow, so it needn't be nearer the real one than the gap without."], "caution": "The crystal's structure or ground state is in some doubt; see the notes after the results.", "structure": {"cell": {"a": 6.623, "b": 10.239, "c": 11.66, "alpha": 90.78, "beta": 96.42, "gamma": 94.46}, "sites": [["Bi", "2i", 0.0821, 0.0927, 0.2639], ["Bi", "2i", 0.3326, 0.4138, 0.7196], ["S", "2i", 0.0812, 0.8112, 0.4512], ["S", "2i", 0.1413, 0.445, 0.2375], ["S", "2i", 0.172, 0.1672, 0.9297], ["S", "2i", 0.2023, 0.6686, 0.9063], ["S", "2i", 0.4268, 0.0694, 0.7733], ["S", "2i", 0.4586, 0.7022, 0.5398], ["O", "2i", 0.0028, 0.9106, 0.1304], ["O", "2i", 0.0054, 0.5087, 0.6904], ["O", "2i", 0.0236, 0.422, 0.1108], ["O", "2i", 0.0314, 0.8035, 0.569], ["O", "2i", 0.0747, 0.2476, 0.6344], ["O", "2i", 0.16, 0.9409, 0.42], ["O", "2i", 0.1761, 0.7761, 0.8259], ["O", "2i", 0.1834, 0.1666, 0.0529], ["O", "2i", 0.206, 0.2969, 0.8826], ["O", "2i", 0.2148, 0.3203, 0.2734], ["O", "2i", 0.2256, 0.703, 0.0254], ["O", "2i", 0.2433, 0.0081, 0.707], ["O", "2i", 0.2609, 0.7162, 0.442], ["O", "2i", 0.306, 0.5423, 0.2217], ["O", "2i", 0.3455, 0.5789, 0.8708], ["O", "2i", 0.3702, 0.0881, 0.9049], ["O", "2i", 0.3736, 0.6258, 0.6294], ["O", "2i", 0.4087, 0.0141, 0.2096], ["O", "2i", 0.4178, 0.3733, 0.5282], ["O", "2i", 0.4577, 0.1683, 0.426], ["O", "2i", 0.4846, 0.1992, 0.7338]], "relaxed_in": "r²SCAN", "starting_structure": "a calculated one from the Materials Project"}, "values": {"formation_energy_with_its_atom_put_in_its_element_eV": null, "element_as": null, "change_of_net_moment_muB": null}, "ground_state": {"method": "r²SCAN", "program": "dft", "energy_above_hull_meV_per_atom": 0, "magnetic_order": "none"}, "notes_on_the_results": {"notes": ["Its energy isn't settled. With the atom put back, the supercell doesn't return to the crystal's state, but stays 4.90 eV above it. In a supercell of 116 atoms that repeats every 11.8 Å, the calculation gave 9.30 eV for the vacancy on Bi2, against rhombohedral Bi (space group R-3m). Relaxed again without the vacancy, the supercell stays 4.90 eV above the undistorted crystal, so the vacancy is set against the undistorted one, with only 0.05 eV taken off for that. The cell's net moment changed by 1.00 μB. A lone vacancy's energy in this crystal may be very different, so nothing here counts as a value. A learned potential (PET-OMat) gave DFT its first guess. Eight further starting structures for DFT had a new bond between two of the vacancy's anions. Those gave no clearly lower form.", "The remaining notes are on the crystal's structure and ground state.", "The ground state's band edges weren't searched for again with spin–orbit coupling, so its gap with that may be too wide.", "Without spin–orbit coupling, a wide gap in r²SCAN of an oxide of Bi is typically within about 10% of the measured edge of absorption."]}, "run_times": {"this_property": ["The learned potential PET-OMat, relaxations of a supercell with a vacancy (115 atoms, 2 defect positions): 15 min on 16 vCPUs (AMD EPYC).", "r²SCAN relaxation in a fixed cell, 63 runs (8 k-points): from 92 s (115 atoms, 8 steps) to 11 min (115 atoms, spin-polarised, 22 steps) on 16 vCPUs, summing to 4.4 h.", "r²SCAN relaxation in a fixed cell, 2 runs (115 atoms, 8 k-points, spin-polarised): 13 s (13 steps) and 14 s (12 steps) on one H100 GPU.", "r²SCAN single point, 77 runs: from 17 s (58 atoms, 16 k-points) to 3.6 min (115 atoms, 18 k-points, spin-polarised) on 16 vCPUs, summing to 2.3 h.", "r²SCAN single point, 5 runs (115 atoms, 8 k-points, spin-polarised): 6 s each on one H100 GPU, summing to 29 s.", "r²SCAN single point, 10 runs (115 atoms, 8 k-points, spin-polarised): 3.6 to 11 min each on 16 vCPUs, summing to 67 min.", "r²SCAN single point, 3 runs (115 atoms, 8 k-points, spin-polarised): 17 to 18 s each on one H100 GPU, summing to 52 s.", "r²SCAN single point (115 atoms, 8 k-points, spin-polarised): 19 min on 32 vCPUs (AMD EPYC).", "r²SCAN single point, with its SCF unconverged (115 atoms, 8 k-points, spin-polarised): 19 min on 16 vCPUs (AMD EPYC).", "Together these used 145 vCPU-hours and 1.8 min of an H100.", "Its runs, timed or not, include those on the perfect crystal, but not any shared ones behind its element's energy."]}}